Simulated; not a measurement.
{"formula": "Cs3Ag2Br7", "space_group": "I4/mmm", "property": "plasma frequency and Fermi velocity", "method": {"name": "r²SCAN+rVV10", "program": "The DFT code and BoltzTraP2 26.3.1", "known_error": "In our tests on 28 metals, its plasma frequencies missed the measured ones by 13% in the median and were mostly too high, most of all in the magnets Fe and FeSn, at 1.7 and 2.6 times the measured."}, "notes": ["BoltzTraP2 interpolated the bands from 157 irreducible k-points. The sums over the Fermi surface are at 300 K, without spin–orbit coupling. The plasma frequency is Drude's, unscreened. All electrons are taken to have one mean free path λ, which isn't calculated. Correlations that make electrons heavier are left out."], "caution": "The crystal's structure or ground state is in some doubt; see the notes after the results.", "structure": {"cell": {"a": 5.393, "c": 27.989}, "sites": [["Cs", "2a", 0, 0, 0], ["Cs", "4e", 0, 0, 0.1803], ["Ag", "4e", 0, 0, 0.4045], ["Br", "2b", 0, 0, 0.5], ["Br", "4e", 0, 0, 0.3082], ["Br", "8g", 0, 0.5, 0.0918]], "relaxed_in": "r²SCAN+rVV10", "starting_structure": "a calculated one from the Alexandria database"}, "values": {"plasma_frequency_eV": 2.3, "rms_fermi_velocity_1e5_m_per_s": 6.01, "resistivity_times_mean_free_path_1e-16_ohm_m2": 56.2, "lowest_plasma_frequency_eV": 0.24, "highest_plasma_frequency_eV": 2.82, "resistivity_times_mean_free_path_along_best_axis_1e-16_ohm_m2": 37.6, "resistivity_times_mean_free_path_along_worst_axis_1e-16_ohm_m2": null}, "ground_state": {"method": "r²SCAN+rVV10", "program": "dft", "energy_above_hull_meV_per_atom": 6, "magnetic_order": "none"}, "notes_on_the_results": {"notes": ["The plasma frequency is 2.82 eV in the ab plane and 0.24 along c, with a root mean square of 2.30. On their own k-mesh, these sums have 0.19 states per eV and atom at the Fermi level.", "The resistivity times λ is 37.6 × 10⁻¹⁶ Ω m² in the ab plane and 4600 along c, with a harmonic mean of 56.2. A product of over 999 isn't given as a value, since it is only rough, and the k-mesh's noise can make it far too low.", "The remaining notes are on the crystal's structure and ground state.", "By the formula's charges, there are holes on its Ag or its anions, which r²SCAN+rVV10 may spread too far. So the real crystal may have moments or a gap, as most other salts with such holes do in our calculations."]}, "run_times": {"this_property": ["r²SCAN+rVV10 single point with band energies, 5 runs (12 atoms, 100 k-points): from 4 s (bands at 30 k-points) to 36 s (bands at 320 k-points) on 16 vCPUs, summing to 78 s.", "BoltzTraP2, band interpolation and Boltzmann transport, 3 runs (12 atoms, 3 bands): from 2 s (30 irreducible k-points) to 2 s (157 irreducible k-points) on 4 vCPUs (AMD EPYC), summing to 6 s.", "Together these used 21 vCPU-minutes."]}}